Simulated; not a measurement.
{"formula": "Fe2TaGa", "space_group": "Fm-3m", "property": "plasma frequency and Fermi velocity", "method": {"name": "r²SCAN", "program": "The DFT code and BoltzTraP2 26.3.1", "known_error": "In our tests on 28 metals, its plasma frequencies missed the measured ones by 13% in the median and were mostly too high, most of all in the magnets Fe and FeSn, at 1.7 and 2.6 times the measured."}, "notes": ["BoltzTraP2 interpolated the bands from 189 irreducible k-points. The sums over the Fermi surface are at 300 K, without spin–orbit coupling, averaged over magnetic domains. The plasma frequency is Drude's, unscreened. All electrons are taken to have one mean free path λ, which isn't calculated. Correlations that make electrons heavier are left out.", "These are the figures of the magnetic order that is given, and can change much with that order.", "The remaining notes are on the crystal's structure and ground state.", "r²SCAN puts the magnetic metals Cr, Fe and Co too low in energy beside many of their compounds, so one that has been made can seem unstable, most of all where that element is among its competing phases.", "r²SCAN can give a metal moments that are too large, or that the real one lacks, and can choose the wrong order."], "caution": "The crystal's structure or ground state is in some doubt; see the notes after the results.", "structure": {"cell": {"a": 5.972}, "sites": [["Fe", "8c", 0.25, 0.25, 0.25], ["Ta", "4a", 0, 0, 0], ["Ga", "4b", 0.5, 0.5, 0.5]], "relaxed_in": "r²SCAN", "starting_structure": "a calculated one from the Open Quantum Materials Database"}, "values": {"plasma_frequency_eV": 2.88, "rms_fermi_velocity_1e5_m_per_s": 3.27, "resistivity_times_mean_free_path_1e-16_ohm_m2": 20.8}, "ground_state": {"method": "r²SCAN", "program": "dft", "energy_above_hull_meV_per_atom": 56, "magnetic_order": "antiferromagnetic"}, "notes_on_the_results": {"notes": ["On their own k-mesh, these sums have 0.40 states per eV and atom at the Fermi level.", "The remaining notes are on the crystal's structure and ground state.", "In its magnetic order, a distortion strains the crystal by up to 1.1%, which is averaged out in the structure that is given."]}, "run_times": {"this_property": ["r²SCAN single point with band energies, 3 runs (8 atoms, 768 k-points, spin-polarised): from 16 s (bands at 75 k-points) to 21 s (bands at 320 k-points) on 16 vCPUs (AMD EPYC), summing to 55 s.", "BoltzTraP2, band interpolation and Boltzmann transport, 2 runs (8 atoms, 10 bands): 5 s (75 irreducible k-points) and 6 s (189 irreducible k-points) on 4 vCPUs (Intel Xeon).", "Together these used 15 vCPU-minutes."]}}